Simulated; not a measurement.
{"formula": "KCeSiS4", "space_group": "P2_1/m", "property": "a calculation that gave no result", "of": {"calculation": "the dielectric response"}, "method": {"name": "the dielectric response, for the crystal as relaxed in r²SCAN+rVV10", "program": "dft"}, "notes": ["Perturbation theory here doesn't take r²SCAN+rVV10 with spin. So this calculation moves atoms for the vibrations and the Born charges, and takes the electronic permittivity from HSE06, or failing that from PBEsol. It also repeats the whole in PBEsol, for comparison.", "The remaining notes are on the crystal's structure and ground state.", "r²SCAN leaves the 4f electron of trivalent Ce at the Fermi level, which can make an insulator a metal. A partly filled 4f shell has several states in r²SCAN, and a calculation can end in one that is up to 0.1 eV per atom above the lowest.", "r²SCAN+rVV10 can choose the wrong magnetic order, or give one to a crystal that really has none."], "caution": "The crystal's structure or ground state is in some doubt; see the notes after the results.", "structure": {"cell": {"a": 6.53, "b": 6.539, "c": 8.581, "beta": 107.59}, "sites": [["K", "2e", 0.2251, 0.25, 0.4336], ["Ce", "2e", 0.2651, 0.25, 0.9468], ["Si", "2e", 0.7112, 0.25, 0.8116], ["S", "2e", 0.8952, 0.25, 0.064], ["S", "2e", 0.9071, 0.25, 0.6575], ["S", "4f", 0.501, 0.0029, 0.2288]], "relaxed_in": "r²SCAN+rVV10", "starting_structure": "a measured one from the Crystallography Open Database"}, "ground_state": {"method": "r²SCAN+rVV10", "program": "dft", "energy_above_hull_meV_per_atom": 0, "magnetic_order": "ferromagnetic", "kind_of_order_is_decided_in_this_method": false}, "notes_on_the_results": {"notes": ["The electrons, or their response, did not reach self-consistency.", "The remaining notes are on the crystal's structure and ground state.", "The magnetic order is undecided, since the lowest states are too close to rank with confidence.", "Beside the open 4f shell of trivalent Ce, the gap in r²SCAN+rVV10 usually opens at the 4f levels, and one of this size was typically a third of HSE06's in our tests."]}, "run_times": {"this_calculation": ["r²SCAN+rVV10 finite-difference Γ-point phonons with their ground state, with its SCF unconverged, 2 runs (14 atoms, 72 k-points, spin-polarised): 9.2 to 18 min each on 16 vCPUs (AMD EPYC)."]}}